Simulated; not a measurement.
{"material": "amorphous Al₅₇B₂₂Ge₁₆Ti₅ oxide", "nominal_atomic_percent": {"Al": 21.88, "B": 8.45, "Ge": 6.14, "O": 61.61, "Ti": 1.92}, "how_its_cells_were_made": "The learned potential PET-MAD-S 1.6 cooled 6 melts of about 99 atoms (starting temperature 3400 to 3800 K) at 93 to 100 K/ps, with its pressure corrected to DFT's, to 45% of their starting temperature, and then to 300 K in a few ps. VASP, in r²SCAN+rVV10 without spin, then relaxed each glass's atoms and volume at 0 K. Springs kept the hot anions from pairing. So fast a quench leaves more disorder than a real glass has, and the composition may really crystallise or unmix.", "cell": "Number 6 of 6. One cell's values scatter about the glass's.", "atoms_in_the_cell": {"Al": 22, "B": 8, "Ge": 6, "O": 61, "Ti": 2}, "structure": {"method": "A learned potential's quench, last relaxed in r²SCAN+rVV10 by our DFT code.", "cubic_cell_side_angstrom": 10.345, "positions_angstrom": {"Al": [[0.68, 4.76, 1.89], [1.39, 0.25, 6.61], [3.36, 8.19, 5.85], [1.61, 2.36, 3.9], [9.26, 8.56, 2.73], [7.09, 2.67, 2.19], [7.54, 2.46, 9.38], [8.67, 1.4, 6.39], [9.87, 6.5, 5.96], [7.72, 10.18, 8.43], [4.54, 2.61, 9.48], [9.73, 4.07, 7.8], [7.68, 8.1, 0.4], [3.82, 8.25, 2.71], [8.5, 7.11, 8.25], [2.55, 3.12, 6.48], [5.44, 4.16, 7.16], [9.17, 9.17, 5.6], [5.91, 10.15, 6.19], [3.99, 1.32, 1.66], [8.33, 4.78, 0.31], [1.17, 7.37, 3.92]], "B": [[8.62, 0.5, 0.83], [4.33, 4.17, 1.64], [1.51, 5.2, 4.63], [3.75, 6.18, 7.93], [1.82, 3.0, 8.78], [6.78, 6.32, 6.19], [1.41, 8.22, 1.14], [5.64, 10.34, 2.84]], "Ge": [[6.56, 7.69, 3.53], [9.37, 1.21, 3.57], [8.62, 3.71, 4.72], [5.15, 9.74, 9.62], [2.89, 6.2, 0.22], [2.06, 9.99, 9.59]], "O": [[7.22, 3.68, 3.61], [8.13, 6.45, 10.07], [6.44, 5.0, 6.02], [1.94, 3.97, 4.94], [2.77, 8.04, 4.07], [7.04, 3.45, 0.61], [3.56, 9.24, 9.15], [1.15, 3.55, 7.68], [2.0, 9.05, 6.4], [7.57, 0.78, 10.22], [7.69, 10.01, 6.41], [9.37, 7.96, 6.84], [9.37, 4.55, 1.64], [3.12, 2.66, 8.37], [10.09, 2.86, 4.01], [8.97, 3.21, 6.47], [8.11, 1.71, 4.76], [2.0, 1.65, 5.69], [6.51, 9.54, 3.45], [4.17, 5.41, 1.06], [1.29, 6.23, 5.51], [9.18, 5.32, 4.87], [5.96, 2.95, 8.48], [4.42, 5.03, 8.27], [4.06, 3.05, 0.83], [3.78, 6.72, 6.71], [1.33, 5.65, 3.32], [0.75, 0.95, 2.94], [2.41, 0.68, 0.75], [1.32, 2.97, 10.0], [2.77, 7.8, 1.28], [7.06, 7.2, 5.11], [1.29, 5.71, 0.56], [8.79, 3.76, 9.24], [4.39, 9.92, 2.36], [4.82, 1.01, 10.29], [1.37, 0.59, 8.36], [4.82, 3.97, 2.87], [5.93, 10.17, 8.1], [8.39, 1.44, 2.06], [9.64, 5.76, 7.63], [5.53, 1.32, 5.32], [1.51, 3.24, 2.22], [4.85, 9.0, 5.59], [2.96, 6.74, 8.95], [8.25, 8.69, 9.1], [5.09, 7.14, 2.9], [8.28, 1.45, 8.07], [1.01, 8.78, 10.33], [7.86, 7.46, 2.34], [5.76, 1.39, 2.53], [5.96, 8.62, 0.29], [4.25, 3.45, 5.99], [9.93, 0.95, 0.37], [9.9, 7.79, 4.45], [9.04, 9.85, 3.89], [3.39, 1.88, 3.39], [0.62, 8.09, 2.24], [8.67, 9.45, 1.24], [6.97, 6.79, 7.44], [10.07, 0.33, 6.11]], "Ti": [[4.84, 2.63, 4.33], [0.94, 1.81, 1.09]]}}, "density": {"method": "The volume that VASP's r²SCAN+rVV10 gave after the learned potential's quench.", "known_error": "It was 4% from the measured density (root mean square) in 45 oxide glasses and dense films.", "g_per_cm3": 3.28}, "thermal_conductivity": {"method": "Calculated by the harmonic theory of Allen and Feldman, in r²SCAN+rVV10 without spin, by our plane-wave PAW DFT code. That relaxed the cell's atoms again at its volume, to 0.003 eV/Å, and found its force constants by perturbation theory, at 500 eV and Γ. They were interpolated to 4×4×4 wavevectors, with the long-ranged forces of the Born charges. A mode's diffusivity sums its couplings to the others by the heat flux, and we gave that sum's delta function a Gaussian's standard deviation of 1.5 meV, which is four spacings of the lower half of the modes. The modes have Bose–Einstein statistics, and the structure is frozen at every temperature. Anharmonicity, the long free paths of sound waves, any electrons' heat and a film's interfaces are left out.", "known_error": "It usually reads low, and it failed its check on films. For about 55 bulk oxide glasses at room temperature, it gave a median 0.8 of the measured value, and 0.65 to 1.1 for eight in ten. About a quarter of those were measured as diffusivities, which we multiplied by our own heat capacities. For 19 oxide and nitride films the median was 0.8 too, but that range was 0.5 to 1.6, and it predicted the changes between one laboratory's films no better than assuming none. In–Zn and In–Ga–Zn oxides read 0.45 to 0.75, and no oxide of Hf or Zr could be checked. Other temperatures are nearly unchecked, and the cold values can be much lower still, as Si₃N₄'s was at 100 K.", "at_300_k_w_per_m_k": 1.07, "along_x_y_and_z_at_300_k_w_per_m_k": [0.983, 1.08, 1.16], "by_temperature_w_per_m_k": {"100 K": 0.471, "150 K": 0.698, "200 K": 0.864, "250 K": 0.985, "300 K": 1.07, "400 K": 1.19, "500 K": 1.25, "600 K": 1.29}}, "dielectric_response": {"method": "Perturbation theory in r²SCAN+rVV10 by our DFT code, on a shifted 2×2×2 mesh, with the ions' part from the harmonic modes at Γ. One soft mode can dominate that part in a cell.", "known_error": "These weren't themselves checked against measurements. In 356 oxide cells both constants were a median 2% above those of a method in VASP, whose static constant erred by about 25% against measured oxides. That one was 1.6 to 1.8 times too high for five of nine films with much La or Zr, and only 0.4 to 0.6 of the four highest measured constants, those of Nb₂O₅, SrTa₂O₆, LaLuO₃ and a bismuth borate.", "electronic_dielectric_constant": 2.9, "static_dielectric_constant": 8.39, "mean_born_charges_e": {"Al": 2.83, "B": 2.34, "Ge": 3.36, "O": -1.79, "Ti": 4.18}}, "run_times": ["r²SCAN+rVV10 relaxation, perturbation theory with a field and Allen–Feldman sums in our DFT code (99 atoms): 363 s on 16 vCPUs (AMD EPYC)."]}